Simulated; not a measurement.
{"material": "amorphous Ta₇₀Si₂₁La₉ oxide", "family": "optical oxide films and glasses", "design": {"base": "Ta", "second": "Si", "second_percent": 21, "third": "La", "third_percent": 9, "fourth": null, "fourth_percent": 0}, "nominal_atomic_percent": {"La": 2.72, "O": 69.74, "Si": 6.35, "Ta": 21.18}, "method": "One cell of this glass, which learned potentials quenched from the melt and DFT then relaxed. One cell's values scatter about the glass's. Springs kept the hot anions from pairing. So fast a quench leaves more disorder than a real glass has, and the composition may really crystallise or unmix. VASP then calculated the cells in r²SCAN+rVV10 at one k-point, without spin. A cell counts as relaxed if no force is over 0.15 eV/Å. A learned potential proposes how the ions follow a strain or a field, and directions in which it slides are pinned. That can leave one cell's modulus a fifth too high. The moduli are Voigt's averages, an upper bound. Neighbours are counted within 1.32 times the cation's usual distance to its three nearest anions, and their means are over the cations. The mean bond length averages each kind of bond's median. The formation energy is from the elements' crystals and molecules, whose runs had their own cutoff and k-meshes, with no correction. The electrons' responses are plain r²SCAN's. The spectrum is of independent electrons on a finer mesh, with the empty bands raised by HSE06's shift. Tauc's line is fitted where α is 30,000 to 200,000 per cm, and no gap is given where it ends well below the cells' lowest transitions. The index is at 633 nm, from ε∞ in a finite field, with that spectrum's dispersion.", "check_against_measurements": {"summary": "Against measurements on dense films and bulk glasses of oxides and oxynitrides, this method's mean error, and its root-mean-square error in a change, were: density 1% low and 5% (45 cases); Young's modulus 18% low and 21% (29 cases); index 1% high and 3% (34 cases); dielectric constant κ 3% low and 37% (76 cases); Tauc gap 13% low and 23% (31 cases, and 1 with no value). Over amorphous materials of all sorts, they were 1% high and 2% for 50 bond lengths, and 1% high and 13% for 53 coordination numbers. No formation energy or thermal conductivity was compared.", "properties": {"density": {"bar": "met", "least_change_taken_as_resolved": "12%"}, "Young's modulus": {"bar": "missed, with an error in a change of 21% (23% among films), against a bar of 11% and 64% for predicting no change", "least_change_taken_as_resolved": "26%"}, "refractive index": {"bar": "missed, with an error in a change of 4.1% among films, against a bar of 3.5% and 19% for predicting no change", "least_change_taken_as_resolved": "7%"}, "dielectric constant κ": {"bar": "missed, with an error in a change of 37% (45% among films), against a bar of 15% and 90% for predicting no change", "least_change_taken_as_resolved": "57%"}, "Tauc gap": {"bar": "missed, with an error in a change of 23%, against a bar of 9% and 39% for predicting no change", "least_change_taken_as_resolved": "26%"}, "mean bond length": {"bar": "missed, with an error in a change of 2.7% among films, against a bar of 2% and 22% for predicting no change", "least_change_taken_as_resolved": "4%"}, "mean coordination number": {"bar": "missed, with an error in a change of 13% (15% among films), against a bar of 10% and 69% for predicting no change", "least_change_taken_as_resolved": "17%"}}}, "atoms_in_the_cell": {"La": 2, "O": 72, "Si": 7, "Ta": 22}, "density_g_per_cm3": 6.44, "youngs_modulus_gpa": 80.738, "mean_coordination": 5.226, "mean_bond_length_angstrom": 1.923, "formation_energy_ev_per_atom": -3.061, "static_dielectric_constant": 15.184, "refractive_index": 1.985, "tauc_gap_ev": 4.834, "bulk_modulus_gpa": 64.905, "shear_modulus_gpa": 31.229, "electronic_dielectric_constant": 3.798, "hse06_gap_between_levels_at_gamma_ev": 4.533, "failures": [], "structure_from_the_learned_potential": {"cubic_cell_side_angstrom": 11.321, "positions_angstrom": {"La": [[1.602, 2.202, 6.369], [9.451, 8.187, 8.949]], "O": [[8.287, 11.233, 7.827], [9.176, 4.239, 7.502], [4.915, 4.174, 5.442], [5.77, 10.073, 6.49], [9.14, 4.305, 10.178], [8.29, 6.797, 10.601], [0.982, 7.988, 5.15], [7.208, 8.817, 8.088], [0.66, 0.228, 0.934], [2.297, 2.54, 10.111], [10.616, 6.172, 5.514], [6.632, 1.859, 4.957], [2.148, 1.969, 3.733], [10.553, 10.379, 4.69], [4.58, 8.886, 2.391], [1.72, 2.955, 1.356], [2.134, 10.638, 4.904], [1.199, 9.155, 1.616], [4.657, 9.914, 8.876], [7.141, 9.435, 3.021], [3.925, 1.398, 5.454], [6.541, 4.809, 9.447], [4.768, 6.097, 3.26], [6.112, 7.542, 0.862], [10.471, 9.365, 7.085], [4.903, 5.345, 0.63], [2.02, 4.621, 3.457], [0.934, 4.834, 10.385], [2.5, 10.161, 10.889], [6.011, 7.455, 5.19], [4.058, 3.275, 2.472], [6.757, 3.27, 7.297], [5.052, 10.986, 3.73], [6.845, 10.701, 10.077], [9.809, 10.112, 1.776], [2.938, 6.428, 5.111], [2.735, 0.389, 8.51], [2.922, 11.16, 2.108], [8.511, 0.791, 0.546], [0.64, 4.238, 5.532], [5.938, 10.988, 1.248], [5.472, 1.059, 7.827], [8.773, 3.073, 3.81], [9.123, 1.47, 5.734], [2.744, 6.876, 1.093], [7.328, 4.871, 0.735], [6.66, 4.347, 3.283], [5.365, 7.155, 9.623], [10.754, 6.233, 8.647], [1.002, 7.647, 10.464], [0.41, 3.352, 7.969], [1.416, 5.928, 7.341], [3.266, 5.454, 9.329], [4.688, 6.364, 7.196], [8.416, 0.449, 3.466], [4.931, 1.433, 10.473], [8.221, 5.574, 4.849], [10.47, 6.772, 0.658], [9.257, 7.99, 3.992], [10.131, 10.113, 10.212], [10.818, 1.704, 10.614], [6.358, 2.411, 1.152], [2.989, 7.794, 8.816], [8.568, 7.448, 6.521], [7.478, 2.047, 9.761], [0.648, 6.647, 2.897], [3.777, 2.942, 7.6], [1.787, 9.557, 7.487], [10.631, 3.931, 0.901], [9.077, 5.313, 2.465], [0.108, 0.407, 6.731], [8.232, 9.988, 5.457]], "Si": [[9.186, 6.849, 5.144], [8.176, 1.709, 4.442], [8.238, 4.572, 3.595], [5.728, 10.076, 2.556], [2.447, 3.254, 2.763], [4.175, 6.633, 8.695], [1.888, 10.543, 1.048]], "Ta": [[10.195, 0.032, 0.196], [1.454, 6.235, 9.214], [2.875, 9.792, 9.042], [5.419, 2.482, 6.315], [6.538, 6.229, 10.813], [0.677, 3.087, 11.125], [3.304, 0.359, 3.959], [4.719, 6.019, 5.31], [0.73, 9.602, 5.91], [9.338, 5.241, 0.55], [1.145, 5.954, 4.614], [9.64, 11.139, 6.487], [7.019, 8.708, 6.188], [8.996, 9.894, 3.436], [6.417, 10.763, 8.24], [4.508, 7.11, 1.753], [0.897, 7.394, 1.131], [7.883, 3.638, 8.896], [6.702, 0.876, 11.268], [10.948, 4.829, 7.226], [5.679, 3.972, 1.762], [3.704, 1.849, 9.146]]}}, "structure_relaxed_by_dft": {"cubic_cell_side_angstrom": 11.307, "positions_angstrom": {"La": [[1.603, 2.164, 6.376], [9.467, 8.177, 8.973]], "O": [[8.231, 11.236, 7.837], [9.189, 4.216, 7.487], [4.902, 4.155, 5.428], [5.721, 9.995, 6.493], [9.14, 4.301, 10.16], [8.285, 6.787, 10.569], [0.969, 7.975, 5.15], [7.202, 8.812, 8.087], [0.625, 0.265, 1.013], [2.312, 2.543, 10.1], [10.603, 6.146, 5.511], [6.634, 1.851, 4.948], [2.142, 1.973, 3.741], [10.529, 10.359, 4.688], [4.567, 8.873, 2.397], [1.703, 2.964, 1.354], [2.127, 10.625, 4.932], [1.205, 9.154, 1.631], [4.609, 9.904, 8.911], [7.12, 9.404, 3.058], [3.913, 1.409, 5.455], [6.534, 4.767, 9.442], [4.778, 6.051, 3.199], [6.095, 7.56, 0.818], [10.414, 9.335, 7.072], [4.892, 5.355, 0.584], [2.01, 4.626, 3.452], [0.977, 4.887, 10.419], [2.459, 10.208, 10.897], [6.048, 7.429, 5.108], [4.046, 3.273, 2.462], [6.759, 3.252, 7.292], [5.052, 10.974, 3.758], [6.83, 10.666, 10.093], [9.785, 10.077, 1.762], [2.966, 6.453, 5.065], [2.706, 0.389, 8.486], [2.927, 11.159, 2.115], [8.509, 0.822, 0.572], [0.687, 4.23, 5.558], [5.944, 10.98, 1.279], [5.447, 1.026, 7.795], [8.794, 3.049, 3.795], [9.125, 1.454, 5.733], [2.741, 6.89, 1.015], [7.321, 4.884, 0.743], [6.667, 4.32, 3.283], [5.389, 7.14, 9.552], [10.76, 6.213, 8.661], [0.999, 7.715, 10.406], [0.458, 3.378, 8.012], [1.41, 5.991, 7.301], [3.277, 5.438, 9.255], [4.711, 6.388, 7.135], [8.411, 0.431, 3.463], [4.939, 1.404, 10.456], [8.22, 5.525, 4.867], [10.465, 6.774, 0.636], [9.218, 7.968, 4.02], [10.148, 10.119, 10.196], [10.826, 1.705, 10.571], [6.328, 2.432, 1.129], [3.004, 7.788, 8.791], [8.534, 7.406, 6.543], [7.48, 2.029, 9.762], [0.672, 6.667, 2.893], [3.779, 2.943, 7.588], [1.719, 9.529, 7.512], [10.613, 3.916, 0.898], [9.082, 5.309, 2.472], [0.107, 0.374, 6.732], [8.21, 9.998, 5.471]], "Si": [[9.163, 6.817, 5.16], [8.181, 1.696, 4.438], [8.243, 4.545, 3.593], [5.716, 10.06, 2.58], [2.438, 3.254, 2.76], [4.183, 6.628, 8.634], [1.859, 10.559, 1.078]], "Ta": [[10.185, 0.056, 0.199], [1.473, 6.271, 9.195], [2.809, 9.788, 9.056], [5.414, 2.463, 6.306], [6.523, 6.218, 10.775], [0.688, 3.11, 11.091], [3.299, 0.356, 3.962], [4.747, 6.003, 5.254], [0.704, 9.604, 5.899], [9.326, 5.235, 0.55], [1.162, 5.961, 4.625], [9.593, 11.113, 6.527], [7.014, 8.679, 6.162], [8.983, 9.871, 3.429], [6.358, 10.688, 8.262], [4.497, 7.112, 1.712], [0.897, 7.395, 1.118], [7.888, 3.611, 8.88], [6.693, 0.869, 11.27], [10.956, 4.832, 7.228], [5.663, 3.998, 1.756], [3.716, 1.838, 9.128]]}}, "run_times": ["melt and quench on the learned potential PET-MAD-S 1.6 (with VASP's single points, to correct its pressure), 6 runs (99 to 103 atoms): 4,128 to 11,709 s each on 4 vCPUs (AMD EPYC, Intel Xeon).", "r²SCAN+rVV10 relaxation in VASP, 6 runs (99 to 103 atoms): 502 to 5,236 s each on 16 vCPUs (AMD EPYC, Intel Xeon).", "r²SCAN response to a field in VASP, 4 runs (99 to 103 atoms): 1,619 to 3,616 s each on 16 vCPUs (AMD EPYC, Intel Xeon).", "r²SCAN+rVV10 force constants in VASP, 4 runs (99 to 103 atoms): 609 to 1,297 s each on 16 vCPUs (AMD EPYC, Intel Xeon).", "r²SCAN+rVV10 elastic constants in VASP, 6 runs (99 to 103 atoms): 910 to 2,158 s each on 16 vCPUs (AMD EPYC, Intel Xeon).", "HSE06 levels in VASP, 4 runs (99 to 103 atoms): 276 to 461 s each on 16 vCPUs (AMD EPYC, Intel Xeon).", "r²SCAN optical spectrum in VASP, 4 runs (99 to 103 atoms): 559 to 993 s each on 16 vCPUs (AMD EPYC, Intel Xeon)."]}